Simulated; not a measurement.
{"formula": "ScRh3", "space_group": "Pm-3m", "property": "relaxed structure and ground state", "method": {"name": "LDA", "program": "dft", "in_general": "The crystal is relaxed with density functional theory in a plane-wave PAW code, using LDA, the local density approximation, with spin. DFT starts from a learned potential's guess (PET-MAD or PET-OMat) where that lies near the starting structure, and from the starting structure too where the guess goes far. A few collinear magnetic orders are tried wherever a moment survives, and the relaxation keeps the starting symmetry unless such an order lowers it. All this is at 0 K, for perfectly ordered crystals, without zero-point energy, spin–orbit coupling, a Hubbard U or long-range dispersion forces.", "caveats": ["Its PAW files were made for PBE, and in tests two programs' LDA formation energies typically differed by 0.01 eV per atom, and by 0.02 in oxides."]}, "values": {"volume_Å3_per_atom": 14.13, "density_g_per_cm3": 10.39, "formation_energy_eV_per_atom": -0.62, "band_gap_eV": 0.0, "magnetic_order": "none"}, "structure": {"cell": {"a": 3.838}, "sites": [["Sc", "1a", 0, 0, 0], ["Rh", "3c", 0, 0.5, 0.5]], "relaxed_in": "LDA", "starting_structure": "a measured one from the Crystallography Open Database", "before_relaxation": {"space_group": "Pm-3m", "cell": {"a": 3.9}, "sites": [["Sc", "1a", 0, 0, 0], ["Rh", "3c", 0, 0.5, 0.5]]}}, "measured": ["Measured at an unlisted temperature: a = 3.900 Å (Dwight et al., Acta Crystallographica 14, 75, 1961; COD 2310176). The relaxed volume is 4.7% smaller."], "notes_on_the_results": {"notes": ["Relaxed ScRh₃: space group Pm-3m, 4 atoms in the primitive cell, 14.13 Å³ per atom, 10.39 g/cm³", "Neighbours: Sc has 12 Rh at 2.71 Å [cuboctahedron]. Rh has 4 Sc at 2.71 Å and 8 Rh at 2.71 Å [cuboctahedron]. The shortest Sc–Sc distance is 3.84 Å.", "Formation energy: −0.620 eV per atom, from hcp Sc (space group P6_3/mmc) and fcc Rh (space group Fm-3m).", "Magnetism: no moments. No lower state came from starting with parallel or opposed spins.", "Band gap (LDA): none, so it is a metal. The density of states at the Fermi level, averaged over about 0.1 eV, is 0.96 per eV per atom."]}, "run_times": {"this_calculation": ["LDA single point, 16 runs: from 5 s (4 atoms, 9×9×9 k-mesh, light settings) to 26 s (8 atoms, 432 k-points, spin-polarised, light settings) on 4 vCPUs (Intel Xeon), summing to 3.2 min.", "LDA relaxation, 2 runs (4 atoms): 14 s (686 k-points, 5 steps) and 14 s (3,456 k-points, 4 steps) on 4 vCPUs (Intel Xeon).", "LDA single point with band energies (4 atoms, 864 k-points, bands at 140 k-points): 18 s on 4 vCPUs (Intel Xeon).", "Together these used 16 vCPU-minutes."]}}